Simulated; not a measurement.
{"material": "amorphous Si₅₈Al₃₆B₆ oxide", "family": "silicate glasses and oxynitrides", "design": {"base": "Si", "second": "Al", "second_percent": 36, "third": "B", "third_percent": 6, "fourth": null, "fourth_percent": 0, "nitrogen": 0}, "nominal_atomic_percent": {"Al": 12.9, "B": 2.15, "O": 64.16, "Si": 20.79}, "method": "The learned potential PET-MAD-S 1.6 cooled 6 melts of about 101 atoms (starting temperature 4000 to 4500 K) at 110 to 120 K/ps, with its pressure corrected to DFT's, to 45% of their starting temperature, and then to 300 K in a few ps. r²SCAN+rVV10 then relaxed each glass's atoms and volume at 0 K. Springs kept the hot anions from pairing. So fast a quench leaves more disorder than a real glass has, and the composition may really crystallise or unmix. VASP then calculated the cells in r²SCAN+rVV10 at one k-point, without spin. A cell counts as relaxed if no force is over 0.15 eV/Å. A learned potential proposes how the ions follow a strain or a field, and directions in which it slides are pinned. That can leave one cell's modulus a fifth too high. The moduli are Voigt's averages, an upper bound. Neighbours are counted within 1.32 times the cation's usual distance to its three nearest anions, and their means are over the cations. The mean bond length averages each kind of bond's median. The formation energy is from the elements' crystals and molecules, whose runs had their own cutoff and k-meshes, with no correction. The electrons' responses are plain r²SCAN's. The spectrum is of independent electrons on a finer mesh, with the empty bands raised by HSE06's shift. Tauc's line is fitted where α is 30,000 to 200,000 per cm, and no gap is given where it ends well below the cells' lowest transitions. The index is at 633 nm, from ε∞ in a finite field, with that spectrum's dispersion.", "check_against_measurements": {"summary": "Against measurements on dense films and bulk glasses of oxides and oxynitrides, this method's mean error, and its root-mean-square error in a change, were: density 1% low and 5% (45 cases); Young's modulus 18% low and 21% (29 cases); index 1% high and 3% (34 cases); dielectric constant κ 3% low and 37% (76 cases); Tauc gap 13% low and 23% (31 cases, and 1 with no value). Over amorphous materials of all sorts, they were 1% high and 2% for 50 bond lengths, and 1% high and 13% for 53 coordination numbers. No formation energy or thermal conductivity was compared.", "properties": {"density": {"bar": "met", "least_change_taken_as_resolved": "12%"}, "Young's modulus": {"bar": "missed, with an error in a change of 21% (23% among films), against a bar of 11% and 64% for predicting no change", "least_change_taken_as_resolved": "26%"}, "refractive index": {"bar": "missed, with an error in a change of 4.1% among films, against a bar of 3.5% and 19% for predicting no change", "least_change_taken_as_resolved": "7%"}, "dielectric constant κ": {"bar": "missed, with an error in a change of 37% (45% among films), against a bar of 15% and 90% for predicting no change", "least_change_taken_as_resolved": "57%"}, "Tauc gap": {"bar": "missed, with an error in a change of 23%, against a bar of 9% and 39% for predicting no change", "least_change_taken_as_resolved": "26%"}, "mean bond length": {"bar": "missed, with an error in a change of 2.7% among films, against a bar of 2% and 22% for predicting no change", "least_change_taken_as_resolved": "4%"}, "mean coordination number": {"bar": "missed, with an error in a change of 13% (15% among films), against a bar of 10% and 69% for predicting no change", "least_change_taken_as_resolved": "17%"}}}, "density_g_per_cm3": {"mean": 2.414, "standard_error": 0.024, "cells": 6}, "youngs_modulus_gpa": {"mean": 79.202, "standard_error": 2.175, "cells": 5}, "refractive_index": {"mean": 1.513, "standard_error": 0.007, "cells": 4}, "static_dielectric_constant": {"mean": 4.7, "standard_error": 0.147, "cells": 4}, "tauc_gap_ev": {"mean": 6.541, "standard_error": 0.081, "cells": 4}, "mean_coordination": {"mean": 4.041, "standard_error": 0.009, "cells": 6}, "mean_bond_length_angstrom": {"mean": 1.67, "standard_error": 0.004, "cells": 6}, "formation_energy_ev_per_atom": {"mean": -2.983, "standard_error": 0.01, "cells": 6}, "reuss_lower_bound_on_youngs_modulus_gpa": 70.794, "neighbours": {"Al": {"O": {"number": 4.278, "median_distance_angstrom": 1.782}}, "B": {"O": {"number": 3.0, "median_distance_angstrom": 1.362}}, "O": {"Al": {"number": 0.867, "median_distance_angstrom": 1.782}, "B": {"number": 0.1, "median_distance_angstrom": 1.362}, "Si": {"number": 1.292, "median_distance_angstrom": 1.619}}, "Si": {"O": {"number": 4.0, "median_distance_angstrom": 1.619}}}, "spectrum": {"note": "Near and below the gap it includes the defect states that so fast a quench leaves.", "photon_energy_ev": [5.5, 6.0, 6.5, 7.0, 7.5, 8.0, 8.5, 9.0, 9.5], "epsilon_2": [0.001, 0.012, 0.016, 0.064, 0.13, 0.236, 0.397, 0.584, 0.802]}, "notes_on_the_results": {"remarks": ["Cell 1 gave no elastic constants. They came out unstable, which this method's noise can cause.", "HSE06's highest filled and lowest empty levels at Γ, which may be a defect's, lie 6.19, 6.07, 6.14, 5.09 eV apart in the cells. It puts the six levels on each side of the gap 1.14 eV further apart, on average, than r²SCAN does.", "Tauc's line is fitted to the cells' mean r²SCAN spectrum of independent electrons, raised by that much, where α is 30,000 to 200,000 cm⁻¹. α first reaches 10,000 cm⁻¹ at 6.90 eV and 100,000 cm⁻¹ at 8.55 eV.", "The cells' own indices are 1.505, 1.499, 1.529, 1.521, and those cells' mean density is 2.402 g/cm³."]}, "run_times": ["melt and quench on the learned potential PET-MAD-S 1.6 (with VASP's single points, to correct its pressure), 5 runs (98 to 103 atoms): 2,875 to 6,053 s each on 4 vCPUs (AMD EPYC, Intel Xeon).", "r²SCAN+rVV10 relaxation in VASP, 6 runs (98 to 103 atoms): 141 to 399 s each on 16 vCPUs (AMD EPYC, Intel Xeon).", "r²SCAN response to a field in VASP, 4 runs (98 to 103 atoms): 783 to 1,101 s each on 16 vCPUs (AMD EPYC, Intel Xeon).", "r²SCAN+rVV10 force constants in VASP, 4 runs (98 to 103 atoms): 411 to 746 s each on 16 vCPUs (AMD EPYC, Intel Xeon).", "r²SCAN+rVV10 elastic constants in VASP, with no result: 600 s on 16 vCPUs (Intel Xeon).", "HSE06 levels in VASP, 4 runs (98 to 103 atoms): 91 to 168 s each on 16 vCPUs (AMD EPYC, Intel Xeon).", "r²SCAN optical spectrum in VASP, 4 runs (98 to 103 atoms): 419 to 821 s each on 16 vCPUs (AMD EPYC, Intel Xeon).", "r²SCAN response to a field in VASP (again, by damped steps, as the Born charges had missed their sum rule) (103 atoms): 1,517 s on 16 vCPUs (AMD EPYC).", "r²SCAN+rVV10 elastic constants in VASP, 5 runs (98 to 103 atoms): 544 to 1,048 s each on 16 vCPUs (AMD EPYC).", "melt and quench on the learned potential PET-MAD-S 1.6 (103 atoms): 10,898 s on 4 vCPUs (AMD EPYC)."]}